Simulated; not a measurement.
{"formula": "Ni3TeO8", "space_group": "P2", "property": "magnetic ground state among collinear orders", "method": {"name": "r²SCAN+U (U = 2.4 eV on Ni)", "program": "dft", "known_error": "On oxides and halides with a U in our tests, it told rightly whether a magnet has a net moment or is an antiferromagnet in 158 of 184, missed measured ordered moments by 0.3 μB on average, and gave an order to 10 of 11 that really have none. Its competing phases and elements may have used one too. Put on one zero, their energies agreed within 0.13 meV per atom in nine of ten, but about one magnetic run in fifty ended in another state."}, "notes": ["The moments are spins alone, and a site's is that within a sphere whose radius is about 0.4 of its atom's shortest bond.", "A label such as Ni1 counts that element's sites, in the structure's order.", "The values with spin–orbit coupling rest on a further run, with no atom moved and the spins started along c. All the others leave it out.", "The polarisation is averaged over about 0.1 eV."], "caution": "Some of these results are doubtful; see the notes after them.", "structure": {"cell": {"a": 4.387, "b": 5.507, "c": 4.896, "beta": 88.59}, "sites": [["Ni", "1a", 0, 0, 0], ["Ni", "1b", 0, 0.6995, 0.5], ["Ni", "1c", 0.5, 0.4983, 0], ["Te", "1d", 0.5, 0.2052, 0.5], ["O", "2e", 0.2298, 0.7283, 0.1633], ["O", "2e", 0.2457, 0.9633, 0.6662], ["O", "2e", 0.2658, 0.2458, 0.1754], ["O", "2e", 0.2698, 0.4631, 0.6821]], "relaxed_in": "r²SCAN+U (U = 2.4 eV on Ni)", "starting_structure": "a calculated one from the Alexandria database"}, "values": {"magnetic_order": "ferromagnetic", "kind_of_order_is_decided_in_this_method": true, "net_moment_μB_per_formula_unit": 4.0, "magnetisation_T": 0.39, "site_moments_μB": {"Ni1": 1.35, "Ni2": 1.36, "Ni3": 0.79, "O1": [0.66, -0.22], "O2": [0.08, -0.03], "O3": [-0.01, -0.06], "O4": -0.05}, "spin_polarisation_at_fermi_level_percent": 98, "whole_band_gap_of_the_insulating_spin_eV": 0.7, "with_spin_orbit": {"sizes_of_spin_moments_μB": {"Ni": {"from": 0.79, "to": 1.36}, "O": {"from": 0.01, "to": 0.66}}, "net_spin_moment_μB_per_formula_unit": 4.0}, "without_it_on_the_same_k_points": {"sizes_of_spin_moments_μB": {"Ni": {"from": 0.79, "to": 1.36}, "O": {"from": 0.01, "to": 0.66}}, "net_spin_moment_μB_per_formula_unit": 4.0}, "list_of_orders": [{"order": "parallel spins", "energy_meV_per_magnetic_atom": 0}, {"order": "spins opposed in half of the Ni1–Ni2 pairs at 2.96 Å, none of the Ni1–Ni3 pairs at 3.51 Å and none at 3.54 Å", "energy_meV_per_magnetic_atom": 15.3}, {"order": "spins opposed in 1/4 of the Ni1–Ni2 pairs at 2.96 Å, all of the Ni1–Ni3 pairs at 3.51 Å and none at 3.54 Å", "energy_meV_per_magnetic_atom": 32}, {"order": "spins opposed in all of the Ni1–Ni2 pairs at 2.96 Å, none of the Ni1–Ni3 pairs at 3.51 Å and all at 3.54 Å", "energy_meV_per_magnetic_atom": 60}]}, "ground_state": {"method": "r²SCAN+U", "program": "dft", "energy_above_hull_meV_per_atom": 165}, "notes_on_the_results": {"notes": ["By their coarse meshes of k-points, the list's energies can be several meV off.", "This is the lowest state found from 22 collinear starts. The list's distances and energies, per Ni, are from rougher runs with fewer k-points, on the structure to which parallel spins first relaxed. With the two compared states relaxed and with the full k-points, the best other state lies 5.9 meV per Ni higher. The gap depends on the magnetic order: on the k-points of the final runs in r²SCAN+U, an order with opposed spins at +5.9 meV per Ni has a gap of about 0.3 eV, where the given order has none. The list leaves out further states, from +32 up.", "Parallel spins gain 19.0 meV per Ni by a distortion that changes the crystal's symmetry, to which an opposed order led, and the comparison allows for that.", "A distortion to a lower symmetry strains the crystal by up to 1.5% and shifts atoms by up to 0.07 Å, which is averaged out in the structure that is given. Before that averaging, Ni1 has 6 O at 1.92 to 2.05 Å; Ni2 has 6 O at 1.91 to 2.05 Å; Ni3 has 6 O at 1.87 to 1.94 Å.", "The electrons with a U may settle in several states, and this is the lowest that a search found in this cell. A run that starts from free atoms' orbitals, with high parallel spins, ends instead in another metallic state. That lies 7 meV per atom above the lowest state that a search of the orbitals finds, with both on a starting guess that a learned potential had relaxed and DFT hadn't.", "It is a half-metal, with its gap in the minority spin.", "The crystal comes out as a metal with its U, which suits insulators: a U favours moments, and an order of charges or orbitals that would open a gap can be missed."]}}